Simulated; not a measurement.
{"formula": "Mg6Au10Zn", "space_group": "P-31m", "property": "electric field gradients and quadrupole couplings", "method": {"name": "r²SCAN", "program": "dft", "known_error": "In our tests on 74 crystals, 83 quadrupole couplings of various elements lay typically 10% from the measured ones, and within 25% four times in five, though small ones can be far off."}, "notes": ["The gradients are for atoms at rest. Vzz is the tensor's principal value of largest size. A coupling is the size of eQVzz/h, for the isotope's tabulated quadrupole moment Q (Stone, IAEA, INDC(NDS)-0833, 2021). A site's number counts its element's sites in the structure's order. The gradients are calculated with harder PAW data than usual, which can change the gradients at elements other than Au by about a tenth.", "Spin–orbit coupling is left out, which can move the gradients at and beside Au. In our tests it moved some heavy elements' by next to nothing, and Bi's in Bi₂Se₃ by over half."], "caution": "Some of these results are doubtful; see the notes after them.", "values": {"sites": {"Mg": {"Vzz_1e21_V_per_m2": 0.9, "asymmetry": 0.33, "isotope": "25Mg", "quadrupole_coupling_size_MHz": 4.31, "highest_NQR_line_MHz": 1.27}, "Zn": {"Vzz_1e21_V_per_m2": null}}}, "structure": {"cell": {"a": 7.967, "c": 5.473}, "sites": [["Mg", "6k", 0.3734, 0, 0.2141], ["Au", "2c", "1/3", "2/3", 0], ["Au", "2d", "1/3", "2/3", 0.5], ["Au", "6k", 0.2747, 0, 0.6995], ["Zn", "1a", 0, 0, 0]], "relaxed_in": "r²SCAN", "starting_structure": "a calculated one from the Alexandria database"}, "ground_state": {"method": "r²SCAN", "program": "dft", "energy_above_hull_meV_per_atom": 75, "magnetic_order": "none"}, "notes_on_the_results": {"notes": ["In 10²¹ V/m², Vzz comes out as +0.88 (asymmetry 0.00) at Zn. That isn't given as a value, since it changes much with the k-points.", "At Au3, a coarser mesh of k-points changes the gradient by 25%.", "By Löwdin's projections, Au1's d orbitals hold 9.81 electrons, and dxy + dx²−y² − (dxz + dyz)/2 − dz² is +0.04, with z along the axis of Vzz; Au2's d orbitals hold 9.80 electrons, and dxy + dx²−y² − (dxz + dyz)/2 − dz² is +0.04, with z along the axis of Vzz; Au3's d orbitals hold 9.83 electrons, and dxy + dx²−y² − (dxz + dyz)/2 − dz² is −0.01, with z along the axis of Vzz. These counts move charge from anions to cations, so they compare only between sites with like neighbours, and to about 0.03 electron. A positive imbalance makes Vzz more positive, but uneven p orbitals, which aren't counted, often outweigh it.", "At Mg, a coarser mesh of k-points may change the gradient by up to a quarter, or by 0.04 × 10²¹ V/m² where it is small."]}, "run_times": {"this_property": ["r²SCAN single point with electric field gradients, 2 runs (17 atoms, 800 eV cutoff): 31 s (324 k-points) and 1.7 min (768 k-points) on 16 vCPUs (Intel Xeon).", "r²SCAN single point (17 atoms, 324 k-points): 34 s on 16 vCPUs (Intel Xeon).", "Together these used 45 vCPU-minutes."]}}